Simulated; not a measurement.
{"formula": "La2Rh4CuSb3", "space_group": "P-4m2", "property": "plasma frequency and Fermi velocity", "method": {"name": "r²SCAN", "program": "The DFT code and BoltzTraP2 26.3.1", "known_error": "In our tests on 28 metals, its plasma frequencies missed the measured ones by 13% in the median and were mostly too high, most of all in the magnets Fe and FeSn, at 1.7 and 2.6 times the measured."}, "notes": ["BoltzTraP2 interpolated the bands from 252 irreducible k-points. The sums over the Fermi surface are at 300 K, without spin–orbit coupling. The plasma frequency is Drude's, unscreened. All electrons are taken to have one mean free path λ, which isn't calculated. Correlations that make electrons heavier are left out."], "values": {"plasma_frequency_eV": 2.94, "rms_fermi_velocity_1e5_m_per_s": 4.02, "resistivity_times_mean_free_path_1e-16_ohm_m2": 24.6, "lowest_plasma_frequency_eV": 2.07, "highest_plasma_frequency_eV": 3.3, "resistivity_times_mean_free_path_along_best_axis_1e-16_ohm_m2": 19.1, "resistivity_times_mean_free_path_along_worst_axis_1e-16_ohm_m2": 57.7}, "structure": {"cell": {"a": 4.389, "c": 10.738}, "sites": [["La", "2g", 0, 0.5, 0.2629], ["Rh", "1a", 0, 0, 0], ["Rh", "1b", 0.5, 0.5, 0], ["Rh", "2g", 0, 0.5, 0.6263], ["Cu", "1c", 0.5, 0.5, 0.5], ["Sb", "1d", 0, 0, 0.5], ["Sb", "2g", 0, 0.5, 0.8643]], "relaxed_in": "r²SCAN", "starting_structure": "a calculated one from the Alexandria database"}, "ground_state": {"method": "r²SCAN", "program": "dft", "energy_above_hull_meV_per_atom": 0, "magnetic_order": "none"}, "notes_on_the_results": {"notes": ["The plasma frequency is 3.30 eV in the ab plane and 2.07 along c, with a root mean square of 2.94. On their own k-mesh, these sums have 0.42 states per eV and atom at the Fermi level.", "The resistivity times λ is 19.1 × 10⁻¹⁶ Ω m² in the ab plane and 57.7 along c, with a harmonic mean of 24.6."]}, "run_times": {"this_property": ["r²SCAN single point with band energies (10 atoms, 256 k-points, bands at 50 k-points): 31 s on 4 vCPUs (AMD EPYC).", "r²SCAN single point with band energies, 4 runs (10 atoms, 256 k-points): from 14 s (bands at 105 k-points) to 31 s (bands at 320 k-points) on 16 vCPUs (AMD EPYC), summing to 99 s.", "BoltzTraP2, band interpolation and Boltzmann transport, 3 runs (10 atoms, 7 bands): from 3 s (50 irreducible k-points) to 4 s (252 irreducible k-points) on 4 vCPUs (AMD EPYC), summing to 10 s.", "Together these used 29 vCPU-minutes."]}}